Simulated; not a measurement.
{"formula": "CaY2S4", "space_group": "Cmcm", "property": "band gap", "method": {"name": "HSE06, without phonons or spin–orbit coupling, but for the values that name the coupling", "program": "dft", "known_error": "In our tests on 150 semiconductors to which it gave 1 to 4 eV, HSE06 missed the measured gap by 0.3 eV on average, and was up to about 1 eV too narrow in ionic ones."}, "notes": ["HSE06's band edges were sought on its k-mesh, at points where the ground state's bands lie at or near their edges, and where its own levels pointed to a narrower gap. So a place that symmetry doesn't fix is usually taken from those bands, and is only rough.", "Coordinates of k are in the reciprocal axes of the conventional cell."], "caution": "The crystal's structure or ground state is in some doubt; see the notes after the results.", "values": {"band_gap_eV": 2.23, "gap_type": "indirect", "valence_top_at": "Γ", "conduction_bottom_at": "zone-boundary point k = (0, 1, 0)", "least_direct_gap_eV": 2.58, "least_direct_gap_at": "near k = (0, 0.78, 0)", "band_gap_with_spin_orbit_eV": 2.23}, "structure": {"cell": {"a": 3.897, "b": 12.9, "c": 13.263}, "sites": [["Ca", "4c", 0, 0.1137, 0.25], ["Y", "8f", 0, 0.3662, 0.0715], ["S", "4a", 0, 0, 0], ["S", "4c", 0, 0.4611, 0.25], ["S", "8f", 0, 0.2727, 0.6177]], "relaxed_in": "r²SCAN", "starting_structure": "a calculated one from the Alexandria database"}, "ground_state": {"method": "r²SCAN", "program": "dft", "energy_above_hull_meV_per_atom": 15, "band_gap_eV": 1.7, "magnetic_order": "none"}, "notes_on_the_results": {"notes": ["Spin–orbit coupling doesn't change the gap in r²SCAN on this structure, and so is taken not to change HSE06's.", "The remaining notes are on the crystal's structure and ground state.", "The crystal lies 15 meV per atom above another structure of this formula, one from the Materials Project in space group Pnma."]}, "run_times": {"this_property": ["HSE06 single point with band energies (14 atoms, 48 k-points, bands at 1 k-point): 26 s on 16 vCPUs (AMD EPYC).", "r²SCAN+SOC single point with band energies (14 atoms, 40 k-points, with a search for the band edges over many further k-points): 12 s on 16 vCPUs (AMD EPYC).", "Together these used 10 vCPU-minutes.", "Of these, the runs added for a study of the band edges with spin–orbit coupling (methods run: r²SCAN+SOC) used 3.2 vCPU-minutes.", "A calculation may also rest on runs that weren't added for it."]}}